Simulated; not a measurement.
{"material": "amorphous SiO₂/largely crystalline HfO₂ with an oxide layer of 50% Bi and 50% Sc, at 3.6×10¹⁴ cations/cm²", "family": "thinner and thicker dipole layers between amorphous silica and largely crystalline hafnia", "design": {"dopant": "Sc", "codopant": "Bi", "share": 50, "cations": 4}, "added_cations_1e14_per_cm2": {"Bi": 1.81, "Sc": 1.81}, "method": "Learned potentials made this structure. NEP89 quenched the two films, and PET-MAD relaxed them, and then, with every mass set to 25 u, melted the middle of the stack at 5000 K, held it at 3200 K for 4.5 ps, cooled it to 1400 K in 9 ps and then to 100 K, and relaxed it. r²SCAN at 500 eV (PAW, Γ point, dipole correction) then relaxed it for up to 12 steps, towards 0.12 eV/Å. Atoms tagged 0 stayed where the potentials put them, and those tagged 2 moved as one body. The undoped stacks' and crystalline oxides' values were calculated beforehand in the DFT code, with the same PAW files. A threshold shift is the vacuum step of a blank, which is the same stack with a layer of HfO₂, less this stack's. The blank's layer has as many cations as this one. What HSE06 adds to the blank is taken from a blank with eight. No cell was tested for whether bonds still join the silica to the hafnia.", "check_against_measurements": "At this dose the method failed its check. With La, Al and Y, mean shifts from the blank were 0.165 V off, where predicting no shift gives 0.166, though the three came out in the measured order. From the stack with no layer, which wasn't the check's zero, they were 0.05 V off. The measured values were interpolated or scaled from other doses, and the other elements and quantities are unchecked at this one. No measured shift was compared for Bi. Measured with Sc alone, in other stacks: −0.05 V for a whole film of its oxide, with fixed charge taken out (Adachi et al., ECS Transactions 11(4), 157, 2007).", "limits": "There is no silicon channel, gate metal or fixed charge, and the layer was put at the interface by hand. The potentials have no explicit long-range electrostatics. PET-MAD's energies favour large dipoles more than r²SCAN's do, so it probably exaggerates differences between layers. The slab's free faces can set its gap. The melt's height is fixed by an assumed volume for each oxide, which the added thickness mostly repeats.", "note": "This is one small glass. Its step scatters from glass to glass by 0.6 to 1.2 V, depending on the layer, so only the mean of many is a prediction. A state's shares are as the DFT code divides it among the atoms, and another division would give other shares.", "zero_of_the_shifts": "The blank only adds HfO₂ to HfO₂, which should shift nothing, yet its vacuum step lies 0.21 ± 0.05 V from that of the stack with no layer, for an unknown cause. So the zero of these shifts is unsure by about that much, and those from the blank were mostly more negative than the measured ones.", "threshold_shift_of_all_cells_V": {"mean": -0.332, "standard_error": 0.062, "cells": 126, "mean_from_the_stack_with_no_layer": -0.119}, "r2SCAN": {"vacuum_step_hafnia_less_silica_eV": -1.325, "slab_gap_eV": 3.535, "highest_filled_state_shares": {"Si": 0.03, "O": 0.95, "Hf": 0.01, "Sc": 0.01, "Bi": 0.0}, "lowest_empty_state_shares": {"Si": 0.0, "O": 0.35, "Hf": 0.47, "Sc": 0.15, "Bi": 0.02}, "threshold_shift_V": 0.093, "largest_force_left_eV_per_angstrom": 0.092, "dopants": {"Bi": {"effective_coordination_number": 4.5, "oxygen_bond_angstrom": 2.282, "share_of_its_oxygens_on_Si": 0.29, "share_of_its_oxygens_on_Hf": 0.86}, "Sc": {"effective_coordination_number": 4.48, "oxygen_bond_angstrom": 2.03, "share_of_its_oxygens_on_Si": 0.56, "share_of_its_oxygens_on_Hf": 0.56}}, "Si_O_Si_bridges": 41, "oxygens_on_one_Si": 14, "O_O_bonds": 0}, "structure_from_the_learned_potentials": {"cell_angstrom": [10.5, 10.5, 28.0], "elements": "Si Si O O Si O Si O Si Si O O O O O O Si O O Si O O Si O O O O O Si O O O O Si O O Si Si O O Si O Si Si O O Si Si O O O O O O Si O O O O O O O Si O O Si O Si Si O O Si O O O Hf Hf O Hf Hf O Hf Hf O O O O O O Hf O O O O O O O O O Hf Hf O O O Hf Hf O O O Hf O O O O Hf O Hf O O Hf Hf O Hf Hf Hf Hf O O O O O Hf O Hf O O O O O Hf O O O Hf O Sc Sc Bi O O O O O Bi", "tags": "1010111100011110001000011011000000011001111000111010100111000110000100011122122211121221221112212221211211121222212111221211212111222211212111221111111111", "positions_angstrom": [[4.068, 5.376, 18.029], [3.743, 7.962, 6.248], [0.196, 10.384, 13.375], [6.683, 7.696, 8.143], [9.305, 4.62, 10.816], [1.143, 7.741, 9.598], [8.094, 9.763, 10.906], [2.725, 5.642, 9.317], [7.82, 4.75, 7.302], [2.595, 2.684, 7.578], [5.491, 1.182, 6.415], [9.591, 4.885, 12.447], [4.838, 8.124, 12.28], [3.44, 9.511, 18.547], [7.114, 9.864, 9.618], [7.615, 5.301, 8.82], [2.109, 6.927, 8.558], [10.08, 1.79, 8.414], [6.318, 6.73, 10.624], [6.416, 6.373, 9.028], [4.412, 10.348, 8.377], [3.906, 3.559, 7.897], [4.159, 0.345, 6.84], [8.841, 0.568, 11.505], [6.898, 6.971, 13.4], [9.396, 4.462, 7.138], [5.226, 5.334, 12.637], [5.021, 10.492, 10.936], [6.806, 7.455, 6.532], [1.114, 6.364, 7.426], [6.284, 1.548, 8.911], [2.072, 2.208, 9.014], [2.573, 7.153, 5.396], [4.028, 4.717, 9.018], [5.128, 5.672, 8.365], [10.445, 3.596, 10.208], [10.007, 7.629, 9.605], [6.64, 1.864, 7.346], [7.368, 5.939, 6.276], [6.241, 2.43, 19.166], [9.995, 3.73, 13.574], [7.835, 4.002, 10.931], [10.302, 0.918, 12.164], [9.496, 8.738, 6.604], [3.752, 9.564, 5.948], [1.523, 3.654, 6.904], [5.606, 1.399, 14.215], [0.57, 2.186, 9.646], [4.584, 3.992, 10.321], [0.493, 5.216, 5.208], [7.106, 9.34, 12.136], [6.892, 3.44, 7.069], [0.671, 4.479, 14.332], [9.544, 8.254, 8.165], [1.056, 6.641, 5.834], [9.628, 6.134, 10.168], [9.257, 8.634, 10.676], [0.716, 1.059, 10.82], [3.296, 7.754, 7.813], [2.926, 1.389, 6.687], [8.011, 1.134, 6.948], [10.387, 2.391, 12.792], [5.765, 6.765, 12.197], [10.473, 7.84, 5.651], [5.292, 7.533, 5.916], [9.605, 1.288, 6.92], [10.063, 10.273, 6.538], [5.654, 0.145, 9.443], [0.107, 3.94, 6.2], [7.954, 8.522, 6.062], [10.096, 2.412, 5.812], [5.482, 9.622, 12.255], [3.11, 4.158, 18.501], [5.432, 9.673, 16.915], [1.928, 4.08, 20.975], [8.647, 0.579, 22.356], [7.412, 9.37, 16.534], [4.646, 7.585, 20.781], [3.4, 0.582, 22.366], [6.061, 2.331, 21.256], [7.994, 5.773, 19.069], [0.153, 9.5, 15.183], [0.29, 5.865, 15.731], [9.898, 4.084, 20.77], [7.393, 0.574, 17.78], [9.897, 0.582, 20.774], [4.696, 2.335, 22.732], [6.536, 7.442, 16.738], [4.646, 0.585, 20.778], [0.814, 5.832, 21.256], [0.555, 7.628, 14.571], [6.882, 0.991, 15.25], [9.062, 2.399, 18.244], [9.895, 7.583, 20.771], [1.927, 7.584, 20.976], [9.587, 0.39, 16.539], [9.945, 2.334, 22.73], [7.505, 9.332, 22.78], [7.504, 5.827, 22.785], [2.082, 0.714, 18.044], [6.061, 9.332, 21.258], [1.659, 9.832, 16.545], [7.202, 3.712, 16.834], [2.254, 2.332, 22.792], [5.029, 8.022, 18.227], [5.44, 0.601, 18.538], [4.592, 4.807, 16.581], [2.255, 9.332, 22.791], [0.19, 7.525, 17.099], [3.399, 7.582, 22.368], [7.176, 0.581, 20.965], [4.646, 4.089, 20.78], [1.926, 0.582, 20.978], [8.633, 8.865, 18.202], [0.814, 2.331, 21.26], [1.822, 4.812, 16.549], [3.378, 3.138, 16.408], [0.777, 5.944, 19.191], [9.946, 9.328, 22.731], [8.65, 7.578, 22.357], [7.732, 3.829, 18.744], [7.503, 2.329, 22.779], [9.334, 0.296, 18.651], [9.497, 6.926, 18.68], [0.813, 9.331, 21.259], [8.283, 2.114, 16.173], [7.177, 4.082, 20.966], [0.66, 9.705, 19.004], [8.652, 8.918, 14.974], [5.129, 10.443, 13.595], [7.173, 7.58, 20.972], [3.399, 4.081, 22.367], [9.945, 5.829, 22.727], [8.649, 4.079, 22.355], [9.837, 4.966, 17.385], [6.105, 9.302, 19.264], [4.696, 5.832, 22.742], [1.613, 2.256, 16.772], [2.253, 5.832, 22.787], [0.994, 4.048, 18.242], [3.33, 6.866, 17.774], [5.346, 5.933, 18.868], [4.698, 9.334, 22.737], [6.059, 5.829, 21.264], [8.904, 3.189, 14.673], [5.987, 3.743, 11.635], [1.854, 8.268, 17.957], [6.675, 5.66, 15.415], [6.09, 2.351, 13.036], [8.816, 6.067, 15.045], [0.985, 2.115, 19.148], [4.41, 2.131, 15.065], [3.884, 1.622, 17.756], [9.011, 7.371, 13.336]]}, "structure_after_r2SCAN": {"cell_angstrom": [10.5, 10.5, 28.0], "elements": "Si Si O O Si O Si O Si Si O O O O O O Si O O Si O O Si O O O O O Si O O O O Si O O Si Si O O Si O Si Si O O Si Si O O O O O O Si O O O O O O O Si O O Si O Si Si O O Si O O O Hf Hf O Hf Hf O Hf Hf O O O O O O Hf O O O O O O O O O Hf Hf O O O Hf Hf O O O Hf O O O O Hf O Hf O O Hf Hf O Hf Hf Hf Hf O O O O O Hf O Hf O O O O O Hf O O O Hf O Sc Sc Bi O O O O O Bi", "tags": "1010111100011110001000011011000000011001111000111010100111000110000100011122122211121221221112212221211211121222212111221211212111222211212111221111111111", "positions_angstrom": [[4.411, 5.594, 17.811], [3.743, 7.962, 6.248], [0.345, 10.427, 13.288], [6.683, 7.696, 8.143], [9.396, 4.682, 10.763], [1.177, 7.784, 9.587], [8.141, 9.837, 10.877], [2.718, 5.635, 9.31], [7.82, 4.75, 7.302], [2.595, 2.684, 7.578], [5.491, 1.182, 6.415], [9.794, 4.975, 12.349], [4.935, 8.107, 12.343], [3.72, 9.705, 18.376], [7.153, 9.898, 9.593], [7.615, 5.301, 8.82], [2.109, 6.927, 8.558], [10.08, 1.79, 8.414], [6.34, 6.73, 10.614], [6.416, 6.373, 9.028], [4.412, 10.348, 8.377], [3.906, 3.559, 7.897], [4.159, 0.345, 6.84], [8.883, 0.627, 11.515], [7.131, 7.033, 13.285], [9.396, 4.462, 7.138], [5.411, 5.345, 12.708], [5.03, 10.43, 10.919], [6.806, 7.455, 6.532], [1.114, 6.364, 7.426], [6.284, 1.548, 8.911], [2.072, 2.208, 9.014], [2.573, 7.153, 5.396], [4.028, 4.717, 9.018], [5.128, 5.672, 8.365], [10.498, 3.643, 10.131], [10.043, 7.685, 9.591], [6.64, 1.864, 7.346], [7.368, 5.939, 6.276], [6.591, 2.661, 18.943], [10.182, 3.814, 13.452], [7.938, 4.065, 10.94], [10.375, 0.955, 12.12], [9.496, 8.738, 6.604], [3.752, 9.564, 5.948], [1.523, 3.654, 6.904], [5.851, 1.427, 14.057], [0.577, 2.203, 9.62], [4.604, 4.03, 10.332], [0.493, 5.216, 5.208], [7.165, 9.384, 12.098], [6.892, 3.44, 7.069], [0.887, 4.507, 14.216], [9.544, 8.254, 8.165], [1.056, 6.641, 5.834], [9.651, 6.196, 10.117], [9.315, 8.718, 10.642], [0.738, 1.051, 10.754], [3.296, 7.754, 7.813], [2.926, 1.389, 6.687], [8.011, 1.134, 6.948], [10.52, 2.439, 12.71], [5.902, 6.78, 12.209], [10.473, 7.84, 5.651], [5.292, 7.533, 5.916], [9.605, 1.288, 6.92], [10.063, 10.273, 6.538], [5.665, 0.136, 9.436], [0.107, 3.94, 6.2], [7.954, 8.522, 6.062], [10.096, 2.412, 5.812], [5.545, 9.616, 12.248], [3.453, 4.377, 18.287], [5.687, 9.88, 16.733], [2.281, 4.331, 20.735], [9.001, 0.83, 22.117], [7.656, 9.525, 16.345], [4.999, 7.836, 20.542], [3.754, 0.832, 22.127], [6.415, 2.582, 21.016], [8.333, 6.02, 18.844], [0.446, 9.537, 15.094], [0.605, 6.009, 15.502], [10.252, 4.334, 20.531], [7.694, 0.766, 17.554], [10.25, 0.833, 20.535], [5.05, 2.586, 22.493], [6.807, 7.633, 16.552], [5.0, 0.836, 20.539], [1.168, 6.082, 21.017], [0.848, 7.715, 14.309], [7.165, 1.079, 15.05], [9.36, 2.564, 18.06], [10.249, 7.834, 20.532], [2.28, 7.834, 20.737], [9.942, 0.587, 16.371], [10.298, 2.585, 22.491], [7.858, 9.583, 22.541], [7.858, 6.078, 22.546], [2.387, 0.924, 17.809], [6.415, 9.582, 21.019], [2.002, 9.996, 16.343], [7.517, 3.879, 16.671], [2.607, 2.583, 22.552], [5.32, 8.25, 18.056], [5.759, 0.841, 18.327], [4.916, 5.011, 16.365], [2.608, 9.583, 22.551], [0.494, 7.784, 16.821], [3.752, 7.833, 22.129], [7.53, 0.832, 20.725], [5.0, 4.34, 20.541], [2.28, 0.833, 20.739], [8.937, 9.062, 18.003], [1.167, 2.582, 21.02], [2.178, 5.039, 16.321], [3.702, 3.344, 16.182], [1.149, 6.236, 18.947], [10.299, 9.579, 22.491], [9.004, 7.829, 22.118], [8.106, 4.056, 18.542], [7.857, 2.58, 22.54], [9.632, 0.487, 18.442], [9.825, 7.166, 18.451], [1.166, 9.582, 21.02], [8.539, 2.234, 16.022], [7.53, 4.332, 20.726], [0.98, 9.927, 18.785], [8.929, 9.012, 14.856], [5.249, 10.463, 13.59], [7.527, 7.83, 20.733], [3.752, 4.332, 22.128], [10.299, 6.08, 22.488], [9.003, 4.33, 22.116], [10.19, 5.163, 17.219], [6.443, 9.545, 19.037], [5.05, 6.083, 22.503], [1.94, 2.483, 16.551], [2.607, 6.083, 22.548], [1.371, 4.283, 18.038], [3.664, 7.074, 17.548], [5.677, 6.149, 18.663], [5.052, 9.585, 22.497], [6.413, 6.08, 21.024], [9.035, 3.357, 14.512], [6.081, 3.784, 11.577], [2.177, 8.456, 17.778], [6.979, 5.786, 15.267], [6.278, 2.248, 12.77], [9.119, 6.212, 14.905], [1.339, 2.366, 18.925], [4.747, 2.294, 14.893], [4.19, 1.838, 17.558], [9.263, 7.506, 13.198]]}, "run_times": ["melt and quench of 2 cells with the learned potential PET-MAD, 64 runs (154 atoms): 2,175 to 4,203 s each on 4 vCPUs (AMD EPYC, Intel Xeon).", "r²SCAN relaxation, 128 runs (154 atoms): 75 to 1,168 s each on 16 vCPUs (AMD EPYC, Intel Xeon).", "HSE06 single point, 4 runs (154 atoms): 345 to 671 s each on 16 vCPUs (AMD EPYC, Intel Xeon)."]}